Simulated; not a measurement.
{"formula": "Gd3PuB24", "space_group": "P4/mmm", "property": "Bader charges", "method": {"name": "r²SCAN, with Bader's analysis of the density", "program": "our DFT code", "known_error": "In our tests on over 100 crystals, our DFT code's and VASP's mean charges of an element differed by 0.01 e in the median, and by about 0.3 e at most, in perchlorates, where our DFT code's match a calculation with all the electrons."}, "notes": ["Sites are numbered by element in the order of the structure's list, and are given only where an element's atoms differ by 0.05 e or more.", "A Bader charge is not an oxidation state: in a salt it's usually smaller, and in an alloy it also counts how the atoms share the space.", "Our own script averages the atoms' charges, and gives any maximum of the density on a bond between two like atoms of a non-metal or metalloid to those atoms.", "Electrons between the atoms, as in an electride, count as an atom's unless the density has a maximum there.", "The values leave out spin–orbit coupling.", "The remaining notes are on the crystal's structure and ground state.", "A partly filled 5f shell has several states in r²SCAN, and a calculation can end in one that is up to 0.1 eV per atom above the lowest, with another gap and another ranking of the magnetic orders. In our tests, r²SCAN's volumes for metals with moments on plutonium ran from 6% too small to 10% too large.", "The ground state's moments on plutonium are the spins alone, without the orbital moments that spin–orbit coupling brings. The real moments on plutonium, and their order, may be quite different, and in many such metals they vanish.", "DFT can miss strong correlation in the 5f bands of plutonium, so the real states at the Fermi level may be quite different.", "r²SCAN can give a metal moments that are too large, or that the real one lacks, and can choose the wrong order."], "values": {"mean_charges_e": {"Gd": 1.83, "Pu": 1.61, "B": -0.3}, "charges_of_unlike_sites_e": {"B1": -0.31, "B2": -0.3, "B3": -0.32, "B4": -0.25, "B5": -0.3, "B6": -0.29}, "mean_basin_volumes_Å3": {"Gd": 16.7, "Pu": 19.7, "B": 8.6}}, "structure": {"cell": {"a": 4.104, "c": 16.413}, "sites": [["Gd", "1a", 0, 0, 0], ["Gd", "2g", 0, 0, 0.252], ["Pu", "1b", 0, 0, 0.5], ["B", "2h", 0.5, 0.5, 0.0498], ["B", "2h", 0.5, 0.5, 0.1999], ["B", "2h", 0.5, 0.5, 0.2995], ["B", "2h", 0.5, 0.5, 0.4501], ["B", "8t", 0.1992, 0.5, 0.1249], ["B", "8t", 0.1992, 0.5, 0.3745]], "relaxed_in": "r²SCAN", "starting_structure": "a guess, made by putting other elements into another crystal's structure, and relaxing or resizing it with learned potentials"}, "ground_state": {"method": "r²SCAN", "program": "our DFT code", "energy_above_hull_meV_per_atom": 1, "magnetic_order": "antiferromagnetic"}, "notes_on_the_results": {"notes": ["The remaining notes are on the crystal's structure and ground state.", "Spin–orbit coupling takes the ground state's density of states at the Fermi level from 0.17 to 0.21 per eV per atom."]}, "run_times": {"this_property": ["Our DFT code, r²SCAN single point with Bader charges (56 atoms, 180 k-points, spin-polarised): 3.9 min on 16 vCPUs (Intel Xeon)."]}}